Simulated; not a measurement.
{"material": "amorphous SiO₂/largely crystalline HfO₂ with an oxide layer of 50% Al and 50% Ce, at 10.9×10¹⁴ cations/cm²", "family": "thinner and thicker dipole layers between amorphous silica and largely crystalline hafnia", "design": {"dopant": "Al", "codopant": "Ce", "share": 50, "cations": 12}, "added_cations_1e14_per_cm2": {"Al": 5.44, "Ce": 5.44}, "method": "Learned potentials made this structure. NEP89 quenched the two films, and PET-MAD relaxed them, and then, with every mass set to 25 u, melted the middle of the stack at 5000 K, held it at 3200 K for 4.5 ps, cooled it to 1400 K in 9 ps and then to 100 K, and relaxed it. r²SCAN at 500 eV (PAW, Γ point, dipole correction) then relaxed it for up to 12 steps, towards 0.12 eV/Å. Atoms tagged 0 stayed where the potentials put them, and those tagged 2 moved as one body. The undoped stacks' and crystalline oxides' values were calculated beforehand in the DFT code, with the same PAW files. A threshold shift is the vacuum step of a blank, which is the same stack with a layer of HfO₂, less this stack's. The blank's layer has as many cations as this one. What HSE06 adds to the blank is taken from a blank with eight. No cell was tested for whether bonds still join the silica to the hafnia.", "check_against_measurements": "At this dose the method failed its check. With La, Al and Y, mean shifts from the blank were 0.37 V off, where predicting no shift gives 0.29, though the three came out in the measured order. From the stack with no layer, which wasn't the check's zero, they were 0.20 V off. The measured values were interpolated or scaled from other doses, and the other elements and quantities are unchecked at this one. Measured with Al alone, in other stacks: +40 mV for each 10¹⁴/cm² (Suarez-Segovia et al., IEEE Electron Device Letters), and +0.12 V for 0.56 nm of its oxide (Zheng et al., IEEE Transactions on Electron Devices, 2022). No measured shift was compared for Ce.", "limits": "There is no silicon channel, gate metal or fixed charge, and the layer was put at the interface by hand. The potentials have no explicit long-range electrostatics. PET-MAD's energies favour large dipoles more than r²SCAN's do, so it probably exaggerates differences between layers. The slab's free faces can set its gap. The melt's height is fixed by an assumed volume for each oxide, which the added thickness mostly repeats.", "note": "This is one small glass. Its step scatters from glass to glass by 0.6 to 1.2 V, depending on the layer, so only the mean of many is a prediction. A state's shares are as the DFT code divides it among the atoms, and another division would give other shares.", "zero_of_the_shifts": "The blank only adds HfO₂ to HfO₂, which should shift nothing, yet its vacuum step lies 0.41 ± 0.05 V from that of the stack with no layer, for an unknown cause. So the zero of these shifts is unsure by about that much, and those from the blank were mostly more negative than the measured ones.", "threshold_shift_of_all_cells_V": {"mean": -0.475, "standard_error": 0.065, "cells": 122, "mean_from_the_stack_with_no_layer": -0.058}, "r2SCAN": {"vacuum_step_hafnia_less_silica_eV": -1.147, "slab_gap_eV": 1.215, "highest_filled_state_shares": {"O": 0.95, "Si": 0.0, "Hf": 0.05, "Al": 0.0, "Ce": 0.0}, "lowest_empty_state_shares": {"O": 0.03, "Si": 0.0, "Hf": 0.0, "Al": 0.0, "Ce": 0.97}, "threshold_shift_V": -0.404, "largest_force_left_eV_per_angstrom": 0.105, "dopants": {"Al": {"effective_coordination_number": 4.27, "oxygen_bond_angstrom": 1.797, "share_of_its_oxygens_on_Si": 0.29, "share_of_its_oxygens_on_Hf": 0.54}, "Ce": {"effective_coordination_number": 4.81, "oxygen_bond_angstrom": 2.216, "share_of_its_oxygens_on_Si": 0.44, "share_of_its_oxygens_on_Hf": 0.37}}, "Si_O_Si_bridges": 40, "oxygens_on_one_Si": 16, "O_O_bonds": 0}, "structure_from_the_learned_potentials": {"cell_angstrom": [10.5, 10.5, 30.0], "elements": "O Si Si O O O Si O O O O Si O Si Si O Si Si O O O Si Si O O O O O O O O O Si O O O Si Si O O O Si O O O O Si O Si O Si O O O O Si O O Si Si O O Si Si O O Si O Si O O O Hf O O Hf O O Hf O O O Hf Hf Hf O O Hf O O Hf O O Hf O O O Hf O O O O O O Hf Hf O O O O O O O O O O O Hf Hf O O O O O O Hf Hf O O Hf O O Hf Hf Hf O O O O Hf O Hf Hf Hf Al O O O O O O Ce O Ce Al Al O Ce Al O O Ce Ce Al O O O O O O O Ce O Al O O O", "tags": "110111100111101011111011101101111001010000000011000001100111110010010000122122112221122122111222111111122111211212221221112122122211222221111221111111111111111111111111111111111", "positions_angstrom": [[1.803, 2.919, 9.432], [1.598, 7.876, 9.25], [0.545, 3.571, 8.709], [1.064, 2.173, 11.768], [9.984, 4.033, 9.862], [8.999, 2.57, 11.675], [8.588, 1.698, 15.459], [4.433, 6.752, 5.122], [5.133, 9.379, 5.618], [9.841, 0.362, 10.48], [4.857, 5.476, 9.363], [8.544, 3.268, 10.154], [10.414, 0.292, 12.974], [8.955, 9.348, 6.758], [5.207, 2.224, 11.602], [5.259, 4.156, 5.178], [6.29, 4.24, 13.54], [9.459, 6.998, 10.877], [5.313, 3.495, 14.616], [5.62, 1.693, 10.102], [9.884, 5.411, 16.398], [8.358, 6.497, 8.012], [3.277, 9.918, 10.89], [3.779, 0.965, 17.399], [3.643, 2.754, 11.493], [4.256, 7.725, 7.559], [8.55, 6.687, 9.586], [2.358, 8.247, 19.628], [6.817, 6.023, 7.936], [5.354, 1.038, 12.664], [1.585, 6.752, 15.865], [8.993, 8.204, 11.866], [5.766, 0.21, 9.406], [9.848, 2.943, 7.735], [9.446, 10.3, 7.972], [2.915, 10.066, 12.448], [4.066, 5.213, 5.556], [2.342, 2.168, 10.741], [5.896, 3.523, 7.588], [5.955, 1.586, 5.663], [10.474, 4.151, 5.445], [6.244, 3.152, 6.042], [1.408, 8.662, 7.795], [2.59, 8.597, 5.555], [10.284, 9.016, 5.833], [8.441, 7.936, 7.332], [1.814, 7.107, 14.274], [8.258, 1.94, 9.275], [6.064, 0.06, 6.276], [7.864, 3.404, 5.856], [1.165, 8.214, 6.262], [2.559, 4.74, 5.108], [1.379, 4.453, 7.611], [7.301, 10.131, 9.55], [2.684, 0.728, 10.143], [1.242, 4.994, 6.06], [0.971, 6.608, 6.091], [2.437, 6.506, 9.024], [10.155, 1.338, 11.745], [8.717, 0.395, 9.296], [4.808, 9.76, 10.32], [7.267, 4.199, 9.765], [9.262, 3.897, 6.52], [3.867, 6.323, 8.349], [2.485, 8.695, 10.27], [5.434, 0.229, 7.776], [4.122, 8.143, 5.961], [0.317, 7.44, 10.103], [6.134, 4.733, 8.649], [9.126, 5.378, 7.162], [7.634, 10.082, 6.119], [3.843, 5.244, 7.155], [3.607, 2.093, 19.126], [5.547, 7.66, 23.075], [5.546, 10.384, 22.882], [0.269, 2.16, 19.506], [9.046, 7.66, 23.074], [7.298, 5.174, 24.836], [9.061, 9.606, 17.507], [7.428, 6.269, 21.311], [9.049, 10.383, 22.882], [0.296, 2.733, 24.886], [9.046, 3.881, 24.463], [9.047, 4.844, 20.763], [7.317, 2.382, 19.556], [3.795, 5.175, 24.837], [9.044, 2.41, 23.074], [0.459, 7.536, 19.556], [3.796, 7.983, 24.888], [7.296, 2.732, 24.892], [8.989, 10.06, 20.81], [1.943, 0.81, 19.342], [4.61, 8.352, 16.358], [9.048, 9.13, 24.465], [0.297, 7.982, 24.888], [0.297, 10.425, 24.839], [0.545, 2.423, 17.383], [2.087, 4.815, 20.703], [3.973, 8.99, 21.373], [0.151, 8.22, 17.657], [7.108, 8.984, 20.874], [6.681, 9.042, 13.811], [9.106, 0.65, 19.025], [0.295, 5.175, 24.837], [2.047, 3.88, 24.463], [5.19, 9.964, 17.262], [4.008, 3.797, 20.457], [0.078, 1.055, 21.227], [7.296, 10.423, 24.839], [6.307, 4.022, 18.835], [1.941, 3.335, 19.254], [9.048, 5.134, 22.879], [3.783, 1.051, 21.117], [2.047, 10.383, 22.882], [5.547, 5.134, 22.88], [5.547, 2.409, 23.076], [7.366, 1.025, 21.177], [5.547, 3.881, 24.463], [7.296, 6.545, 23.363], [0.216, 6.279, 21.192], [1.02, 8.546, 13.989], [7.286, 3.706, 21.09], [2.047, 2.409, 23.074], [0.296, 3.736, 20.966], [3.796, 2.733, 24.889], [3.796, 1.294, 23.365], [5.625, 5.02, 20.628], [7.297, 7.982, 24.89], [2.046, 5.134, 22.88], [2.047, 9.13, 24.464], [0.327, 9.064, 20.91], [1.548, 5.821, 18.998], [0.296, 6.544, 23.362], [5.547, 9.131, 24.465], [0.295, 1.294, 23.363], [2.046, 7.661, 23.072], [3.796, 10.424, 24.84], [3.36, 7.178, 13.914], [5.685, 6.828, 19.593], [2.206, 9.968, 20.829], [7.857, 4.221, 14.032], [7.296, 1.295, 23.365], [3.796, 6.545, 23.362], [5.518, 10.28, 20.765], [6.182, 0.243, 13.947], [9.84, 2.532, 14.758], [9.628, 0.51, 16.087], [9.056, 3.376, 19.159], [8.58, 6.051, 19.128], [0.952, 5.919, 13.541], [5.631, 1.26, 19.207], [8.9, 9.1, 13.757], [8.888, 8.508, 19.365], [5.354, 7.274, 14.754], [0.71, 1.832, 15.713], [10.413, 7.104, 16.32], [6.118, 3.464, 12.101], [9.902, 4.501, 13.48], [7.432, 7.425, 19.93], [6.654, 6.08, 16.252], [1.887, 0.762, 14.936], [3.883, 2.211, 15.548], [1.642, 4.443, 17.153], [4.104, 7.761, 20.045], [3.609, 3.505, 17.357], [5.901, 5.794, 13.366], [7.798, 0.893, 14.282], [9.141, 8.181, 15.673], [9.379, 5.672, 11.815], [7.17, 9.697, 17.27], [1.836, 3.329, 15.335], [7.792, 4.794, 17.182], [4.838, 9.222, 19.112], [1.603, 10.178, 13.592], [5.247, 0.474, 15.387], [7.788, 2.513, 16.584], [3.719, 6.26, 21.113]]}, "structure_after_r2SCAN": {"cell_angstrom": [10.5, 10.5, 30.0], "elements": "O Si Si O O O Si O O O O Si O Si Si O Si Si O O O Si Si O O O O O O O O O Si O O O Si Si O O O Si O O O O Si O Si O Si O O O O Si O O Si Si O O Si Si O O Si O Si O O O Hf O O Hf O O Hf O O O Hf Hf Hf O O Hf O O Hf O O Hf O O O Hf O O O O O O Hf Hf O O O O O O O O O O O Hf Hf O O O O O O Hf Hf O O Hf O O Hf Hf Hf O O O O Hf O Hf Hf Hf Al O O O O O O Ce O Ce Al Al O Ce Al O O Ce Ce Al O O O O O O O Ce O Al O O O", "tags": "110111100111101011111011101101111001010000000011000001100111110010010000122122112221122122111222111111122111211212221221112122122211222221111221111111111111111111111111111111111", "positions_angstrom": [[1.781, 2.848, 9.373], [1.594, 7.868, 9.247], [0.545, 3.571, 8.709], [1.094, 2.184, 11.752], [9.999, 4.056, 9.862], [9.006, 2.596, 11.654], [8.453, 1.652, 15.284], [4.433, 6.752, 5.122], [5.133, 9.379, 5.618], [9.868, 0.414, 10.44], [4.858, 5.476, 9.362], [8.55, 3.292, 10.14], [10.39, 0.311, 12.911], [8.955, 9.348, 6.758], [5.161, 2.308, 11.517], [5.259, 4.156, 5.178], [6.219, 4.344, 13.437], [9.448, 6.976, 10.863], [5.156, 3.692, 14.484], [5.606, 1.707, 10.062], [9.746, 5.38, 15.984], [8.358, 6.497, 8.012], [3.304, 9.904, 10.891], [3.559, 0.987, 17.127], [3.633, 2.914, 11.382], [4.256, 7.725, 7.559], [8.548, 6.693, 9.576], [2.186, 8.241, 19.33], [6.817, 6.023, 7.936], [5.151, 1.13, 12.597], [1.5, 6.712, 15.711], [8.988, 8.236, 11.785], [5.77, 0.212, 9.399], [9.848, 2.943, 7.735], [9.446, 10.3, 7.972], [2.918, 10.0, 12.451], [4.066, 5.213, 5.556], [2.356, 2.197, 10.71], [5.896, 3.523, 7.588], [5.955, 1.586, 5.663], [10.474, 4.151, 5.445], [6.244, 3.152, 6.042], [1.408, 8.662, 7.795], [2.59, 8.597, 5.555], [10.284, 9.016, 5.833], [8.441, 7.936, 7.332], [1.75, 7.117, 14.13], [8.25, 1.966, 9.26], [6.064, 0.06, 6.276], [7.864, 3.404, 5.856], [1.165, 8.214, 6.262], [2.559, 4.74, 5.108], [1.379, 4.453, 7.611], [7.312, 10.161, 9.572], [2.763, 0.752, 10.187], [1.242, 4.994, 6.06], [0.971, 6.608, 6.091], [2.441, 6.506, 9.025], [10.168, 1.386, 11.705], [8.721, 0.426, 9.277], [4.834, 9.742, 10.323], [7.273, 4.214, 9.76], [9.262, 3.897, 6.52], [3.867, 6.323, 8.349], [2.469, 8.726, 10.243], [5.434, 0.229, 7.776], [4.122, 8.143, 5.961], [0.336, 7.384, 10.123], [6.134, 4.733, 8.649], [9.126, 5.378, 7.162], [7.634, 10.082, 6.119], [3.843, 5.244, 7.155], [3.415, 2.072, 18.864], [5.349, 7.662, 22.77], [5.348, 10.386, 22.577], [0.087, 2.159, 19.235], [8.848, 7.662, 22.769], [7.1, 5.176, 24.532], [8.859, 9.546, 17.288], [7.25, 6.266, 20.998], [8.851, 10.385, 22.578], [0.098, 2.735, 24.582], [8.848, 3.883, 24.159], [8.845, 4.831, 20.461], [7.136, 2.356, 19.232], [3.598, 5.177, 24.532], [8.846, 2.412, 22.769], [0.302, 7.543, 19.295], [3.598, 7.985, 24.584], [7.098, 2.734, 24.587], [8.808, 10.04, 20.535], [1.752, 0.798, 19.067], [4.356, 8.513, 16.003], [8.85, 9.132, 24.16], [0.099, 7.984, 24.583], [0.099, 10.427, 24.534], [0.384, 2.428, 17.126], [1.907, 4.794, 20.436], [3.797, 8.974, 21.094], [-0.046, 8.165, 17.374], [6.913, 8.968, 20.539], [6.555, 9.124, 13.62], [8.925, 0.594, 18.729], [0.097, 5.177, 24.532], [1.849, 3.882, 24.158], [5.004, 10.014, 17.035], [3.831, 3.789, 20.179], [-0.141, 1.057, 20.93], [7.098, 10.425, 24.534], [6.117, 3.989, 18.502], [1.772, 3.321, 18.995], [8.85, 5.136, 22.574], [3.608, 1.046, 20.805], [1.849, 10.385, 22.577], [5.349, 5.136, 22.576], [5.349, 2.411, 22.771], [7.177, 1.019, 20.863], [5.349, 3.883, 24.159], [7.098, 6.547, 23.058], [-0.003, 6.278, 20.881], [0.954, 8.564, 13.949], [7.079, 3.698, 20.764], [1.849, 2.411, 22.769], [0.104, 3.737, 20.678], [3.599, 2.735, 24.585], [3.598, 1.296, 23.06], [5.44, 5.003, 20.323], [7.099, 7.984, 24.586], [1.848, 5.136, 22.576], [1.849, 9.132, 24.16], [0.164, 9.073, 20.631], [1.355, 5.805, 18.728], [0.098, 6.546, 23.058], [5.349, 9.133, 24.16], [0.097, 1.296, 23.059], [1.848, 7.663, 22.767], [3.598, 10.426, 24.535], [3.276, 7.107, 13.711], [5.485, 6.813, 19.297], [2.044, 9.953, 20.544], [7.722, 4.292, 14.104], [7.098, 1.297, 23.06], [3.598, 6.547, 23.058], [5.344, 10.263, 20.472], [6.06, 0.307, 13.793], [9.69, 2.505, 14.602], [9.427, 0.396, 15.832], [8.874, 3.35, 18.878], [8.32, 5.987, 18.777], [0.829, 6.009, 13.372], [5.464, 1.206, 18.863], [8.778, 9.202, 13.61], [8.741, 8.439, 19.132], [5.268, 7.343, 14.535], [0.621, 1.888, 15.48], [10.28, 7.076, 16.026], [6.144, 3.476, 12.047], [9.811, 4.567, 13.523], [7.232, 7.399, 19.61], [6.42, 6.153, 16.072], [1.81, 0.794, 14.801], [3.746, 2.268, 15.306], [1.502, 4.475, 16.916], [3.919, 7.75, 19.761], [3.45, 3.527, 17.09], [5.914, 5.894, 13.135], [7.689, 0.946, 14.027], [8.954, 8.068, 15.369], [9.245, 5.67, 11.812], [6.979, 9.556, 17.024], [1.649, 3.396, 15.051], [7.575, 4.765, 16.873], [4.628, 9.207, 18.835], [1.55, 10.161, 13.509], [5.239, 0.64, 15.271], [7.641, 2.415, 16.436], [3.516, 6.255, 20.814]]}, "run_times": ["melt and quench of 2 cells with the learned potential PET-MAD, 64 runs (177 atoms): 2,208 to 4,843 s each on 4 vCPUs (AMD EPYC, Intel Xeon).", "r²SCAN relaxation, 127 runs (177 atoms): 506 to 12,526 s each on 16 vCPUs (AMD EPYC, Intel Xeon).", "HSE06 single point, 4 runs (177 atoms): 598 to 713 s each on 16 vCPUs (AMD EPYC).", "r²SCAN relaxation, with no result as it passed its time limit: 21,604 s on 16 vCPUs (AMD EPYC)."]}